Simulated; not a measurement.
{"formula": "Ag5AsSe4", "space_group": "P1", "property": "surface energy and band edges", "of": {"face": "(0 1 -1)", "terminations": ["half a plane of Se, with Ag at 0.76 Å beneath it as cut", "half a plane of Se, with Ag at 0.56 Å beneath it as cut"]}, "method": {"name": "r²SCAN+rVV10 on a slab", "program": "dft"}, "notes": ["The cut leaves half of one plane on each side, and a face that ends in a whole plane can have very different values.", "The slab's two sides differ, so its energy and stress are their means, and any pair of numbers is in the order of the terminations.", "The slab is bare and stoichiometric. A learned potential (PET-OMat) chose its cut.", "The remaining notes are on the crystal's structure and ground state.", "r²SCAN+rVV10 puts Cu's and Ag's filled d levels too high, so such a compound's gap is typically 0.6 to 1.1 eV too narrow, and can close."], "caution": "Some of these results are doubtful; see the notes after them.", "structure": {"cell": {"a": 4.361, "b": 6.647, "c": 7.8, "alpha": 94.12, "beta": 91.54, "gamma": 80.26}, "sites": [["Ag", "1a", 0, 0, 0], ["Ag", "1a", -0.3231, 0.2963, 0.6479], ["Ag", "1a", 0.2505, 0.983, 0.6653], ["Ag", "1a", 1.1072, 0.5625, 0.8159], ["Ag", "1a", 0.4352, -0.0041, 0.2994], ["As", "1a", 0.1121, 0.5599, 0.3138], ["Se", "1a", -0.0777, 0.2426, 0.3501], ["Se", "1a", 0.4154, 0.2237, 0.9179], ["Se", "1a", 0.8449, 0.7511, 0.5593], ["Se", "1a", 0.7465, 0.7, 0.0988]], "relaxed_in": "r²SCAN+rVV10", "starting_structure": "a calculated one from the Alexandria database", "slab": {"atoms": 80, "thickness_A": 20.7, "surface_cell": {"a": 8.72, "b": 9.88, "gamma": 84.7}}}, "values": {"mean_surface_energy_J_per_m2": null, "ionisation_energy_eV": null, "electron_affinity_eV": null}, "ground_state": {"method": "r²SCAN+rVV10", "program": "dft", "energy_above_hull_meV_per_atom": 28, "magnetic_order": "none"}, "notes_on_the_results": {"notes": ["As cut, the slab has an electric field inside, from a polar cut or from charge that passes between its sides, and it wasn't relaxed. Another termination of this face needn't have one. Such a field tilts a slab's levels, and makes its energy depend on its thickness. So its figures are unreliable, and none is given as a value.", "The cut breaks 9.3 Ag–Se (2.56 to 3.07 Å) and 1.2 As–Se (2.43 Å) bonds per nm², besides 7.0 Ag–Ag (2.97 to 3.27 Å) and 5.8 Ag–Se (3.26 to 3.43 Å) contacts, for the two new faces together.", "The remaining notes are on the crystal's structure and ground state.", "The crystal's relaxation moved far from the starting structure."], "on_the_method": {"known_error": "None applies, since it gives no value."}}, "run_times": {"this_property": ["The learned potential PET-OMat, first guess at the structure, which DFT may not use (10 atoms): 12 s on 4 vCPUs (AMD EPYC).", "The learned potential PET-OMat, screening and relaxations of candidate slabs, 5 runs (at most 128 atoms): from 97 s (1 face) to 4.8 min (14 faces) on 16 vCPUs, summing to 12 min.", "r²SCAN+rVV10 single point, 35 runs: from 15 s (20 atoms, 36 k-points) to 23 min (100 atoms, 35 k-points, cell with vacuum) on 16 vCPUs, summing to 2.1 h.", "r²SCAN+rVV10 single point, 4 runs (10 atoms): from 27 s (72 k-points) to 34 s (60 k-points) on 4 vCPUs (Intel Xeon), summing to 2.0 min.", "r²SCAN+rVV10 relaxation in a fixed cell, 5 runs (cell with vacuum): from 52 s (30 atoms, 8 k-points, 8 steps) to 7.7 min (60 atoms, 9 k-points, 12 steps) on 16 vCPUs, summing to 15 min.", "r²SCAN+rVV10 single point with band energies, 2 runs (cell with vacuum): 3.0 min (40 atoms, 21 k-points, bands at 26 k-points) and 12 min (60 atoms, 49 k-points, bands at 20 k-points) on 16 vCPUs (Intel Xeon).", "r²SCAN+rVV10 single point with band energies, 2 runs (10 atoms, bands at 1 k-point): 23 s (40 k-points) and 34 s (72 k-points) on 4 vCPUs (Intel Xeon).", "HSE06 single point with band energies (10 atoms, 72 k-points, bands at 4 k-points): 1.7 min on 16 vCPUs (Intel Xeon).", "HSE06 single point (30 atoms, 8 k-points, cell with vacuum): 3.6 min on 16 vCPUs (Intel Xeon).", "Together these used 47 vCPU-hours.", "These runs were for 9 cuts of its faces together."]}}